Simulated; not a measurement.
{"formula": "La2ScZrAs4", "space_group": "P2/m", "property": "relaxed structure and formation energy", "method": {"name": "r²SCAN", "program": "dft", "known_error": "On compounds other than oxides and halides in our tests, it missed measured formation enthalpies by 0.06 eV per atom and volumes by 1.6% on average. Its competing phases and elements may have used any of our builds. Put on one zero, their energies agreed within 0.13 meV per atom in nine of ten, but about one magnetic run in fifty ended in another state."}, "notes": ["A learned potential took the relaxation's first steps, and DFT finished it. No distortion of lower symmetry was looked for, except any that an order of spins or orbitals brings, so the crystal may be unstable against one.", "The hull is built from a list of measured and predicted phases of these elements, in the same method. Most of those were relaxed by a learned potential and then loosely by DFT, which in a few left the potential's cell as it was.", "In our tests the cohesive energies of 22 transition metals missed by 0.4 eV per atom on average, and a compound carries its elements' errors in proportion.", "The states at the Fermi level are averaged over about 0.1 eV.", "A label such as La1 counts that element's sites, in the structure's order.", "Our list of phases has no other structure of this formula, so none was compared."], "structure": {"cell": {"a": 7.096, "b": 4.098, "c": 7.16, "beta": 109.26}, "sites": [["La", "1a", 0, 0, 0], ["La", "1e", 0.5, 0.5, 0], ["Sc", "1f", 0, 0.5, 0.5], ["Zr", "1g", 0.5, 0, 0.5], ["As", "2m", 0.2412, 0, 0.7199], ["As", "2n", 0.2607, 0.5, 0.2798]], "relaxed_in": "r²SCAN", "before_relaxation": {"source": "a calculated one from the Alexandria database", "space_group": "P2/m", "cell": {"a": 7.105, "b": 4.103, "c": 7.155, "beta": 109.29}, "sites": [["La", "1a", 0, 0, 0], ["La", "1e", 0.5, 0.5, 0], ["Sc", "1f", 0, 0.5, 0.5], ["Zr", "1g", 0.5, 0, 0.5], ["As", "2m", 0.2411, 0, 0.7206], ["As", "2n", 0.26, 0.5, 0.2787]]}}, "values": {"formation_energy_eV_per_atom": -1.619, "energy_above_hull_meV_per_atom": 34, "cohesive_energy_eV_per_atom": 5.25, "band_gap_eV": 0.0, "states_at_fermi_level_per_eV_per_atom": 0.25, "unenhanced_sommerfeld_coefficient_mJ_per_K2_per_mol_of_atoms": 0.59, "density_g_per_cm3": 6.03, "volume_Å3_per_atom": 24.57, "magnetic_order": "none", "dimensions_of_bonding": 3, "is_polar": false, "nearest_neighbours_Å": {"Zr–As": 2.79, "Sc–As": 2.8, "La–As": 3.02}, "neighbours": {"La1": "6 As (4 at 3.03 and 2 at 3.04 Å) [LaAs₆ octahedron, angles 85 to 95°]", "La2": "6 As (2 at 3.02 and 4 at 3.03 Å) [LaAs₆ octahedron, angles 85 to 95°]", "Sc": "6 As at 2.80 Å [ScAs₆ octahedron, angles 86 to 94°]", "Zr": "6 As at 2.79 Å [ZrAs₆ octahedron, angles 86 to 94°]", "As1": "1 Zr at 2.79 Å, 2 Sc at 2.80 Å and 3 La (2 at 3.03 and 1 at 3.04 Å)", "As2": "2 Zr at 2.79 Å, 1 Sc at 2.80 Å and 3 La (1 at 3.02 and 2 at 3.03 Å)"}, "lowest_mixture_of_other_formulas": [{"formula": "LaAs", "space_group": "Fm-3m", "share_of_atoms": 0.5, "formation_energy_eV_per_atom": -1.838, "structure_is_from": "the Materials Project"}, {"formula": "Sc5ZrAs6", "space_group": "C2/m", "share_of_atoms": 0.3, "formation_energy_eV_per_atom": -1.56, "structure_is_from": "Alexandria"}, {"formula": "ZrAs", "space_group": "P6_3/mmc", "share_of_atoms": 0.2, "formation_energy_eV_per_atom": -1.332, "structure_is_from": "the Materials Project"}], "energy_above_that_mixture_meV_per_atom": 34}, "notes_on_the_results": {"notes": ["Through its 6 As, La1 shares edges with 6 La, 4 Sc and 2 Zr, and corners with 6 Zr. Through its 6 As, La2 shares edges with 6 La, 2 Sc and 4 Zr, and corners with 6 Sc. Through its 6 As, Sc shares edges with 6 La, 2 Sc and 4 Zr, and corners with 6 La. Through its 6 As, Zr shares edges with 6 La, 4 Sc and 2 Zr, and corners with 6 La.", "The formation energy is relative to double hcp La, hcp Sc (ferromagnetic in r²SCAN, unlike the real metal; the moments lower that metal by about 40 meV per Sc atom), ω-Zr (lower in r²SCAN than its usual form) and black As (not its usual form).", "No lower state came from starting with parallel or opposed spins."]}, "run_times": {"relaxation_and_ground_state": ["The learned potential PET-MAD, first guess at the structure, which DFT may not use (8 atoms): 12 s on 4 vCPUs (Intel Xeon).", "r²SCAN single point, 9 runs (8 atoms): from 9 s (192 k-points, light settings) to 18 s (168 k-points, spin-polarised, light settings) on 4 vCPUs (AMD EPYC), summing to 2.0 min.", "r²SCAN single point, 5 runs: from 11 s (16 atoms, 90 k-points, spin-polarised, light settings) to 17 s (16 atoms, 100 k-points, spin-polarised, light settings) on 16 vCPUs (AMD EPYC), summing to 70 s.", "r²SCAN relaxation (8 atoms, 224 k-points, 4 steps): 12 s on 16 vCPUs (AMD EPYC).", "r²SCAN single point with band energies (8 atoms, 240 k-points, bands at 324 k-points): 11 s on 16 vCPUs (AMD EPYC).", "Together these used 34 vCPU-minutes."]}}